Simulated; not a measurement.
{"material": "β-AlGaO₃/β-Al₁.₂₅In₀.₂₅Ga₀.₅O₃ on β-AlGaO₃(010)", "family": "junctions of β-Ga₂O₃'s alloys", "design": {"substrate": "beta-AlGaO3", "face": "010", "first": "beta-AlGaO3", "second": "beta-Al1.25In0.25Ga0.5O3"}, "junction": "β-AlGaO₃/β-Al₁.₂₅In₀.₂₅Ga₀.₅O₃ on β-AlGaO₃(010)", "structure": "β-gallia", "substrate": "β-AlGaO₃", "face": "(010)", "method": {"program": "dft", "version": "0.2.0 for most permittivities and relaxations of superlattices", "settings": "PAW at 520 eV. Each layer is relaxed in r²SCAN as a strained bulk crystal. Its band edges are those of a dielectric-dependent hybrid, which is PBE0 with its share of exact exchange set once to the inverse of the layer's electronic permittivity in r²SCAN. r²SCAN adds the shifts from a finer k-mesh and from spin–orbit coupling. The potentials at the atoms of an r²SCAN superlattice line up the two layers, whose middles are held while the interfaces relax, and the barriers are the mean of its two interfaces'."}, "check_against_measurements": {"summary": "The barrier for electrons was compared with 10 measured junctions of β-(Al,Ga)₂O₃ on β-Ga₂O₃ (Bhuiyan et al., 2020, 2021 and 2023; Wakabayashi et al., 2018), each a valence offset from photoemission plus measured gaps, with up to 52% Al, which was rounded to eighths. Its mean error was 0.07 eV in a value and 0.12 eV in a change between two junctions, but nine of the ten come from one laboratory and are uncertain by 0.15 to 0.2 eV, and four are on (100), which isn't offered here since its calculated value depends by up to 0.2 eV on where the alloy's cell is cut. The barrier for holes, on which the type of alignment rests, failed its check, and the face's effect, alloys with In or more Al, other substrates and the gaps are unchecked.", "properties": {"barrier for electrons": {"bar": "met", "least_change_taken_as_resolved": "0.2 eV"}}, "failed": {"barrier for holes": "an error in a change of 0.133 eV, against a bar of 0.06 and 0.125 for predicting no change"}}, "warnings": "An alloy is one small ordered cell, the interfaces are undoped, and the atoms don't vibrate. Whether a layer could be grown, or would relax its strain, separate or take another structure, is untested.", "definitions": "The barrier for electrons is the second layer's conduction edge less the first's, and that for holes is the first's valence edge less the second's. Of the four methods, the last is the result, and the only one that the check against measurements speaks of. The substrate only sets the lattice in the plane. Strain is positive under tension, against a lattice that in an alloy is interpolated linearly between calculated ones.", "barriers_from_the_first_layer_into_the_second_eV": {"r²SCAN": {"electrons": -0.371, "holes": 0.107}, "HSE06": {"electrons": -0.409, "holes": 0.095}, "dielectric-dependent hybrid": {"electrons": -0.413, "holes": 0.114}, "that hybrid with spin–orbit coupling": {"electrons": -0.413, "holes": 0.114}}, "calculated_alignment": "staggered (type II)", "layers": [{"material": "β-AlGaO₃", "is_an_ordered_model_of_an_alloy": true, "strains_along_the_cell_vectors_in_the_plane_percent": [0.0, 0.0], "principal_strains_in_the_plane_percent": [-0.0, 0.0], "strain_along_the_growth_percent": -0.76, "mean_bonds_A": {"Al–O": 1.927, "Ga–O in tetrahedra": 1.84}, "electronic_permittivity_r2scan": 3.34, "share_of_exact_exchange": 0.3, "orbitals_of_the_edges_r2scan": {"valence": {"O 2p": 0.981, "Ga 4p": 0.007}, "conduction": {"O 2s": 0.31, "O 2p": 0.059, "Al 3s": 0.195, "Ga 4s": 0.426, "Ga 4p": 0.009}}, "gap_eV": {"r²SCAN": 3.986, "HSE06": 5.139, "dielectric-dependent hybrid": 6.405, "that hybrid with spin–orbit coupling": 6.405}, "structure_before_relaxing_A": {"symbols": ["O", "O", "O", "O", "O", "O", "O", "O", "O", "O", "O", "O", "Al", "Al", "Al", "Al", "Ga", "Ga", "Ga", "Ga"], "cell": [[5.714, 0.0, 0.0], [-2.896094, 11.677226, 0.0], [0.0, 0.0, 2.974]], "positions": [[0.150684, 1.926742, 0.0], [2.715958, 2.02016, 0.0], [0.032035, 5.791904, 0.0], [2.78587, 5.885322, 0.0], [0.101948, 9.657066, 0.0], [2.667221, 9.750483, 0.0], [4.233918, 0.046709, 1.487], [1.549995, 3.818453, 1.487], [4.115268, 3.911871, 1.487], [-1.297363, 7.765355, 1.487], [1.267911, 7.858773, 1.487], [-1.416012, 11.630517, 1.487], [2.935132, 3.970257, 0.0], [-0.117226, 7.706969, 0.0], [1.330821, 1.868356, 1.487], [1.487085, 9.80887, 1.487], [4.281982, 1.05095, 0.0], [-1.464076, 10.626275, 0.0], [-0.016029, 4.787663, 1.487], [2.833934, 6.889563, 1.487]]}, "structure_after_relaxing_A": {"symbols": ["O", "O", "O", "O", "O", "O", "O", "O", "O", "O", "O", "O", "Al", "Al", "Al", "Al", "Ga", "Ga", "Ga", "Ga"], "cell": [[5.714, 0.0, 0.0], [-2.896094, 11.677226, 0.0], [0.0, 0.0, 2.9515]], "positions": [[0.190541, 1.925384, -0.0], [2.701539, 2.04599, 0.0], [0.028913, 5.857295, -0.0], [2.788993, 5.81993, 0.0], [0.116366, 9.631236, -0.0], [2.627364, 9.751842, -0.0], [4.23704, -0.018682, 1.47575], [1.564414, 3.792623, 1.47575], [4.075411, 3.913229, 1.47575], [-1.257506, 7.763997, 1.47575], [1.253492, 7.884603, 1.47575], [-1.419134, 11.695908, 1.47575], [2.910021, 3.966906, -0.0], [-0.092116, 7.71032, 0.0], [1.355932, 1.871707, 1.47575], [1.461974, 9.805519, 1.47575], [4.291152, 1.06268, 0.0], [-1.473246, 10.614546, -0.0], [-0.025199, 4.775933, 1.47575], [2.843104, 6.901293, 1.47575]]}}, {"material": "β-Al₁.₂₅In₀.₂₅Ga₀.₅O₃", "is_an_ordered_model_of_an_alloy": true, "strains_along_the_cell_vectors_in_the_plane_percent": [-0.5, -1.04], "principal_strains_in_the_plane_percent": [-1.36, -0.38], "strain_along_the_growth_percent": 0.4, "mean_bonds_A": {"In–O": 2.117, "Al–O": 1.942, "Al–O in tetrahedra": 1.776, "Ga–O in tetrahedra": 1.831}, "electronic_permittivity_r2scan": 3.3, "share_of_exact_exchange": 0.303, "orbitals_of_the_edges_r2scan": {"valence": {"O 2p": 0.977, "Al 3p": 0.013}, "conduction": {"O 2s": 0.281, "O 2p": 0.116, "In 5s": 0.169, "In 5p": 0.008, "Al 3s": 0.151, "Al 3p": 0.015, "Ga 4s": 0.256}}, "gap_eV": {"r²SCAN": 3.723, "HSE06": 4.825, "dielectric-dependent hybrid": 6.106, "that hybrid with spin–orbit coupling": 6.107}, "structure_before_relaxing_A": {"symbols": ["O", "O", "O", "O", "O", "O", "O", "O", "O", "O", "O", "O", "In", "Al", "Al", "Al", "Al", "Al", "Ga", "Ga"], "cell": [[5.714, 0.0, 0.0], [-2.896094, 11.677226, 0.0], [0.0, 0.0, 3.020746]], "positions": [[0.150684, 1.926742, 0.0], [2.715958, 2.02016, 0.0], [0.032035, 5.791904, 0.0], [2.78587, 5.885322, 0.0], [0.101948, 9.657066, 0.0], [2.667221, 9.750483, 0.0], [4.233918, 0.046709, 1.510373], [1.549995, 3.818453, 1.510373], [4.115268, 3.911871, 1.510373], [-1.297363, 7.765355, 1.510373], [1.267911, 7.858773, 1.510373], [-1.416012, 11.630517, 1.510373], [2.935132, 3.970257, 0.0], [-0.117226, 7.706969, 0.0], [1.330821, 1.868356, 1.510373], [1.487085, 9.80887, 1.510373], [4.281982, 1.05095, 0.0], [-1.464076, 10.626275, 0.0], [-0.016029, 4.787663, 1.510373], [2.833934, 6.889563, 1.510373]]}, "structure_after_relaxing_A": {"symbols": ["O", "O", "O", "O", "O", "O", "O", "O", "O", "O", "O", "O", "In", "Al", "Al", "Al", "Al", "Al", "Ga", "Ga"], "cell": [[5.714, 0.0, 0.0], [-2.896094, 11.677226, 0.0], [0.0, 0.0, 3.017131]], "positions": [[0.126618, 1.692197, 0.0], [2.661227, 1.790256, 0.0], [0.084485, 5.951532, 0.0], [2.82161, 6.060195, 0.0], [0.083729, 9.713162, 0.0], [2.631474, 9.805777, 0.0], [4.214668, 0.021515, 1.508565], [1.418395, 3.663912, 1.508565], [4.315939, 3.835316, 1.508565], [-1.203595, 7.867228, 1.508565], [1.249159, 7.991554, 1.508565], [-1.4642, 11.508936, 1.508565], [2.921732, 3.949386, 0.0], [-0.063474, 7.820127, 0.0], [1.260287, 1.686498, 1.508565], [1.457001, 9.877615, 1.508565], [4.245277, 0.942729, 0.0], [-1.494801, 10.59448, 0.0], [0.043577, 4.903251, 1.508565], [2.869951, 7.096592, 1.508565]]}}], "superlattice": {"thicknesses_A": {"β-Al₁.₂₅In₀.₂₅Ga₀.₅O₃": 10.6, "β-AlGaO₃": 10.3}, "atoms_held": [2, 5, 9, 12, 16, 19, 22, 25, 29, 32, 36, 39, 44, 47, 50, 53, 58, 61, 64, 67, 71, 74, 78, 81, 85, 88, 93, 96, 100, 103, 107, 110, 113, 116, 121, 124, 127, 130, 135, 138], "structure_before_relaxing_A": {"symbols": ["O", "O", "O", "O", "O", "O", "O", "O", "O", "O", "O", "O", "O", "O", "O", "O", "O", "O", "O", "O", "O", "O", "O", "O", "O", "O", "O", "O", "O", "O", "O", "O", "O", "O", "O", "O", "O", "O", "O", "O", "O", "O", "In", "In", "In", "In", "Al", "Al", "Al", "Al", "Al", "Al", "Al", "Al", "Al", "Al", "Al", "Al", "Al", "Al", "Al", "Al", "Al", "Ga", "Ga", "Ga", "Ga", "Ga", "Ga", "Ga", "O", "O", "O", "O", "O", "O", "O", "O", "O", "O", "O", "O", "O", "O", "O", "O", "O", "O", "O", "O", "O", "O", "O", "O", "O", "O", "O", "O", "O", "O", "O", "O", "O", "O", "O", "O", "O", "O", "O", "O", "O", "O", "Al", "Al", "Al", "Al", "Al", "Al", "Al", "Al", "Al", "Al", "Al", "Al", "Al", "Al", "Ga", "Ga", "Ga", "Ga", "Ga", "Ga", "Ga", "Ga", "Ga", "Ga", "Ga", "Ga", "Ga", "Ga"], "cell": [[5.714, 0.0, 0.0], [-2.896094, 11.677226, 0.0], [0.0, 0.0, 20.890208]], "positions": [[0.126618, 1.692197, 0.0], [0.126618, 1.692197, 3.017131], [0.126618, 1.692197, 6.034262], [0.126618, 1.692197, 9.051393], [2.661227, 1.790256, 3.017131], [2.661227, 1.790256, 6.034262], [2.661227, 1.790256, 9.051393], [0.084485, 5.951532, 0.0], [0.084485, 5.951532, 3.017131], [0.084485, 5.951532, 6.034262], [0.084485, 5.951532, 9.051393], [2.82161, 6.060195, 3.017131], [2.82161, 6.060195, 6.034262], [2.82161, 6.060195, 9.051393], [0.083729, 9.713162, 0.0], [0.083729, 9.713162, 3.017131], [0.083729, 9.713162, 6.034262], [0.083729, 9.713162, 9.051393], [2.631474, 9.805777, 3.017131], [2.631474, 9.805777, 6.034262], [2.631474, 9.805777, 9.051393], [4.214668, 0.021515, 1.508565], [4.214668, 0.021515, 4.525696], [4.214668, 0.021515, 7.542827], [1.418395, 3.663912, 1.508565], [1.418395, 3.663912, 4.525696], [1.418395, 3.663912, 7.542827], [1.418395, 3.663912, 10.559958], [4.315939, 3.835316, 1.508565], [4.315939, 3.835316, 4.525696], [4.315939, 3.835316, 7.542827], [-1.203595, 7.867228, 1.508565], [-1.203595, 7.867228, 4.525696], [-1.203595, 7.867228, 7.542827], [-1.203595, 7.867228, 10.559958], [1.249159, 7.991554, 1.508565], [1.249159, 7.991554, 4.525696], [1.249159, 7.991554, 7.542827], [-1.4642, 11.508936, 1.508565], [-1.4642, 11.508936, 4.525696], [-1.4642, 11.508936, 7.542827], [-1.4642, 11.508936, 10.559958], [2.921732, 3.949386, 0.0], [2.921732, 3.949386, 3.017131], [2.921732, 3.949386, 6.034262], [2.921732, 3.949386, 9.051393], [-0.063474, 7.820127, 3.017131], [-0.063474, 7.820127, 6.034262], [-0.063474, 7.820127, 9.051393], [1.260287, 1.686498, 1.508565], [1.260287, 1.686498, 4.525696], [1.260287, 1.686498, 7.542827], [1.457001, 9.877615, 1.508565], [1.457001, 9.877615, 4.525696], [1.457001, 9.877615, 7.542827], [1.457001, 9.877615, 10.559958], [4.245277, 0.942729, 0.0], [4.245277, 0.942729, 3.017131], [4.245277, 0.942729, 6.034262], [4.245277, 0.942729, 9.051393], [-1.494801, 10.59448, 3.017131], [-1.494801, 10.59448, 6.034262], [-1.494801, 10.59448, 9.051393], [0.043577, 4.903251, 1.508565], [0.043577, 4.903251, 4.525696], [0.043577, 4.903251, 7.542827], [2.869951, 7.096592, 1.508565], [2.869951, 7.096592, 4.525696], [2.869951, 7.096592, 7.542827], [2.869951, 7.096592, 10.559958], [0.190541, 1.925384, 12.035708], [0.190541, 1.925384, 14.987209], [0.190541, 1.925384, 17.938708], [2.701539, 2.04599, 12.035708], [2.701539, 2.04599, 14.987209], [2.701539, 2.04599, 17.938708], [2.701539, 2.04599, 0.0], [0.028913, 5.857295, 12.035708], [0.028913, 5.857295, 14.987209], [0.028913, 5.857295, 17.938708], [2.788993, 5.81993, 12.035708], [2.788993, 5.81993, 14.987209], [2.788993, 5.81993, 17.938708], [2.788993, 5.81993, 0.0], [0.116366, 9.631236, 12.035708], [0.116366, 9.631236, 14.987209], [0.116366, 9.631236, 17.938708], [2.627364, 9.751842, 12.035708], [2.627364, 9.751842, 14.987209], [2.627364, 9.751842, 17.938708], [2.627364, 9.751842, 0.0], [1.340946, 11.658544, 10.559959], [1.340946, 11.658544, 13.511458], [1.340946, 11.658544, 16.462958], [1.340946, 11.658544, 19.414459], [1.564414, 3.792623, 13.511458], [1.564414, 3.792623, 16.462958], [1.564414, 3.792623, 19.414459], [4.075411, 3.913229, 10.559959], [4.075411, 3.913229, 13.511458], [4.075411, 3.913229, 16.462958], [4.075411, 3.913229, 19.414459], [-1.257506, 7.763997, 13.511458], [-1.257506, 7.763997, 16.462958], [-1.257506, 7.763997, 19.414459], [1.253492, 7.884603, 10.559959], [1.253492, 7.884603, 13.511458], [1.253492, 7.884603, 16.462958], [1.253492, 7.884603, 19.414459], [1.47696, 0.018682, 13.511458], [1.47696, 0.018682, 16.462958], [1.47696, 0.018682, 19.414459], [2.910021, 3.966906, 12.035708], [2.910021, 3.966906, 14.987209], [2.910021, 3.966906, 17.938708], [-0.092116, 7.71032, 12.035708], [-0.092116, 7.71032, 14.987209], [-0.092116, 7.71032, 17.938708], [-0.092116, 7.71032, 0.0], [1.355932, 1.871707, 10.559959], [1.355932, 1.871707, 13.511458], [1.355932, 1.871707, 16.462958], [1.355932, 1.871707, 19.414459], [1.461974, 9.805519, 13.511458], [1.461974, 9.805519, 16.462958], [1.461974, 9.805519, 19.414459], [4.291152, 1.06268, 12.035708], [4.291152, 1.06268, 14.987209], [4.291152, 1.06268, 17.938708], [-1.473246, 10.614546, 12.035708], [-1.473246, 10.614546, 14.987209], [-1.473246, 10.614546, 17.938708], [-1.473246, 10.614546, 0.0], [-0.025199, 4.775933, 10.559959], [-0.025199, 4.775933, 13.511458], [-0.025199, 4.775933, 16.462958], [-0.025199, 4.775933, 19.414459], [2.843104, 6.901293, 13.511458], [2.843104, 6.901293, 16.462958], [2.843104, 6.901293, 19.414459]]}, "structure_after_relaxing_A": {"symbols": ["O", "O", "O", "O", "O", "O", "O", "O", "O", "O", "O", "O", "O", "O", "O", "O", "O", "O", "O", "O", "O", "O", "O", "O", "O", "O", "O", "O", "O", "O", "O", "O", "O", "O", "O", "O", "O", "O", "O", "O", "O", "O", "In", "In", "In", "In", "Al", "Al", "Al", "Al", "Al", "Al", "Al", "Al", "Al", "Al", "Al", "Al", "Al", "Al", "Al", "Al", "Al", "Ga", "Ga", "Ga", "Ga", "Ga", "Ga", "Ga", "O", "O", "O", "O", "O", "O", "O", "O", "O", "O", "O", "O", "O", "O", "O", "O", "O", "O", "O", "O", "O", "O", "O", "O", "O", "O", "O", "O", "O", "O", "O", "O", "O", "O", "O", "O", "O", "O", "O", "O", "O", "O", "Al", "Al", "Al", "Al", "Al", "Al", "Al", "Al", "Al", "Al", "Al", "Al", "Al", "Al", "Ga", "Ga", "Ga", "Ga", "Ga", "Ga", "Ga", "Ga", "Ga", "Ga", "Ga", "Ga", "Ga", "Ga"], "cell": [[5.714, 0.0, 0.0], [-2.896094, 11.677226, 0.0], [0.0, 0.0, 20.890208]], "positions": [[0.126287, 1.773914, 0.018976], [0.11712, 1.721967, 3.032789], [0.126618, 1.692197, 6.034262], [0.124433, 1.773058, 9.046478], [2.662782, 1.804055, 3.034987], [2.661227, 1.790256, 6.034262], [2.67915, 1.826298, 9.048158], [0.044639, 5.893502, -0.003403], [0.082005, 5.942801, 3.019516], [0.084485, 5.951532, 6.034262], [0.042001, 5.89447, 9.069137], [2.825351, 6.056947, 3.029431], [2.82161, 6.060195, 6.034262], [2.79789, 6.045144, 9.013737], [0.123117, 9.663459, 0.014039], [0.084289, 9.711664, 3.018246], [0.083729, 9.713162, 6.034262], [0.075996, 9.687614, 9.056462], [2.634255, 9.792607, 3.02558], [2.631474, 9.805777, 6.034262], [2.641735, 9.794332, 9.030513], [4.225814, 0.019729, 1.52775], [4.214668, 0.021515, 4.525696], [4.219456, 0.020604, 7.539758], [1.443415, 3.673581, 1.501191], [1.418395, 3.663912, 4.525696], [1.440019, 3.669863, 7.558955], [1.500753, 3.731538, 10.669575], [4.325171, 3.81442, 1.495506], [4.315939, 3.835316, 4.525696], [4.313622, 3.826081, 7.560259], [-1.200596, 7.857984, 1.521504], [-1.203595, 7.867228, 4.525696], [-1.202292, 7.858642, 7.540392], [-1.237076, 7.812456, 10.551863], [1.237577, 7.967128, 1.53961], [1.249159, 7.991554, 4.525696], [1.241174, 7.983137, 7.537564], [-1.462948, 11.567467, 1.581433], [-1.4642, 11.508936, 4.525696], [-1.462422, 11.526241, 7.535805], [-1.44409, 11.597867, 10.478594], [2.959586, 3.968807, -0.038524], [2.932253, 3.9576, 3.010688], [2.921732, 3.949386, 6.034262], [2.956429, 3.968221, 9.106996], [-0.060334, 7.80874, 3.022093], [-0.063474, 7.820127, 6.034262], [-0.079074, 7.776987, 9.057103], [1.26332, 1.732629, 1.535518], [1.260287, 1.686498, 4.525696], [1.269126, 1.712876, 7.532732], [1.445124, 9.86177, 1.534231], [1.457001, 9.877615, 4.525696], [1.455804, 9.868521, 7.540553], [1.455552, 9.839247, 10.522264], [4.262662, 0.969938, 0.043773], [4.244323, 0.955684, 3.028988], [4.245277, 0.942729, 6.034262], [4.26241, 0.968338, 9.024728], [-1.495759, 10.584599, 3.036364], [-1.494801, 10.59448, 6.034262], [-1.488949, 10.59449, 9.028313], [0.053664, 4.884923, 1.520771], [0.043577, 4.903251, 4.525696], [0.050942, 4.888393, 7.536744], [2.86897, 7.106903, 1.530935], [2.869951, 7.096592, 4.525696], [2.867038, 7.10206, 7.534242], [2.849993, 6.993866, 10.569513], [0.198702, 1.832438, 12.027842], [0.190541, 1.925384, 14.987209], [0.190382, 1.86116, 17.930175], [2.69287, 2.011629, 12.041522], [2.701539, 2.04599, 14.987209], [2.692681, 2.020111, 17.929651], [2.679898, 1.827048, 0.021068], [0.053138, 5.909862, 12.053402], [0.028913, 5.857295, 14.987209], [0.055576, 5.904221, 17.908707], [2.787402, 5.836243, 12.004194], [2.788993, 5.81993, 14.987209], [2.791599, 5.837326, 17.964608], [2.800007, 6.044124, 0.057573], [0.118217, 9.650112, 12.038325], [0.116366, 9.631236, 14.987209], [0.120553, 9.647441, 17.926065], [2.61157, 9.756099, 12.014495], [2.627364, 9.751842, 14.987209], [2.618252, 9.745588, 17.947652], [2.608066, 9.741574, 0.03966], [1.328746, 11.674613, 10.49024], [1.340131, 11.65696, 13.508293], [1.340946, 11.658544, 16.462958], [1.339354, 11.669511, 19.472278], [1.556679, 3.78916, 13.514887], [1.564414, 3.792623, 16.462958], [1.503198, 3.738974, 19.295931], [4.191187, 3.88041, 10.773158], [4.074647, 3.924673, 13.543542], [4.075411, 3.913229, 16.462958], [4.195617, 3.87791, 19.199512], [-1.263301, 7.7731, 13.510803], [-1.257506, 7.763997, 16.462958], [-1.23351, 7.813678, 19.413244], [1.246043, 7.935615, 10.532438], [1.256615, 7.893796, 13.510173], [1.253492, 7.884603, 16.462958], [1.244853, 7.922767, 19.416981], [1.480434, -0.002898, 13.501428], [1.47696, 0.018682, 16.462958], [1.458995, -0.040835, 19.423042], [2.899646, 3.947117, 12.098615], [2.910021, 3.966906, 14.987209], [2.902581, 3.952021, 17.880688], [-0.086675, 7.751325, 12.040308], [-0.092116, 7.71032, 14.987209], [-0.0816, 7.742062, 17.927644], [-0.073627, 7.766168, 0.010593], [1.309567, 1.774682, 10.526099], [1.351344, 1.843688, 13.503595], [1.355932, 1.871707, 16.462958], [1.308292, 1.794925, 19.425257], [1.460363, 9.813856, 13.509863], [1.461974, 9.805519, 16.462958], [1.45269, 9.831602, 19.428821], [4.275187, 1.033921, 12.008216], [4.291152, 1.06268, 14.987209], [4.276323, 1.042658, 17.958826], [-1.484144, 10.60571, 12.013732], [-1.473246, 10.614546, 14.987209], [-1.481719, 10.603196, 17.927255], [-1.489498, 10.596045, 0.035393], [0.011628, 4.835031, 10.584364], [-0.028582, 4.788515, 13.505137], [-0.025199, 4.775933, 16.462958], [0.01162, 4.835134, 19.375301], [2.840893, 6.900267, 13.504983], [2.843104, 6.901293, 16.462958], [2.854145, 6.996807, 19.394372]]}}, "run_times": ["r²SCAN relaxation of a strained layer in the DFT code, 2 runs (20 atoms): 23 to 27 s each on 16 vCPUs (AMD EPYC).", "r²SCAN bands and permittivity of a strained layer in the DFT code, 2 runs (20 atoms): 68 to 113 s each on 16 vCPUs (AMD EPYC, Intel Xeon).", "r²SCAN, HSE06, dielectric-dependent hybrid and spin–orbit levels of a strained layer in the DFT code, 2 runs (20 atoms): 43 to 92 s each on 16 vCPUs (AMD EPYC).", "r²SCAN relaxation of the superlattice (140 atoms): 82 s on 16 vCPUs (AMD EPYC)."]}